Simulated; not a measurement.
{"formula": "Ti5Si3", "space_group": "P6_3/mcm", "property": "a calculation that gave no result", "of": {"calculation": "a search for hops in a learned potential", "settings": {"ion": "Ti", "by": "vacancy"}}, "method": {"name": "a search for hops in a learned potential, for the crystal as relaxed in r²SCAN", "program": "UPET 0.3.1, and the DFT code"}, "structure": {"cell": {"a": 7.446, "c": 5.109}, "sites": [["Ti", "4d", "1/3", "2/3", 0], ["Ti", "6g", 0.2505, 0, 0.25], ["Si", "6g", 0.608, 0, 0.25]], "relaxed_in": "r²SCAN", "starting_structure": "a measured one from the Crystallography Open Database"}, "ground_state": {"method": "r²SCAN", "program": "dft", "energy_above_hull_meV_per_atom": 0, "magnetic_order": "none"}, "notes_on_the_results": {"notes": ["No barrier is given for Ti by vacancies in all three directions, since the lowest path that was found between Ti's own sites needs a hop of 3.12 Å, while Si's lie 2.56 Å from them, so that a cycle of jumps through those, which isn't tried, may be lower. So DFT had no sound path to calculate. The search ran in the learned potential PET-MAD, in a supercell of 48 atoms that repeats every 9.0 Å, with the crystal's lattice held. The vacancy and its saddles were then relaxed again in a cell of 288 atoms (15.7 Å), whose energies are given. The vacancy is lowest at Ti1. It is 0.83 eV higher at Ti2. Energies are counted from the vacancy's lowest form. The vacancy's lowest hops are one from Ti1 to Ti1, of 2.55 Å along c, with its saddle at 1.24 eV; one from Ti2 to Ti2, of 3.23 Å along ⟨1 −1 0⟩, at 2.87 eV; one from Ti2 to Ti2, of 3.16 Å along ⟨102⟩, at 2.90 eV; one from Ti1 to Ti2, of 3.12 Å, at 2.95 eV. Of 6 candidate hops, 4 were followed to a saddle. As the potential relaxes them, without DFT, the hops that it followed to a saddle cross the crystal in all three directions at 2.95 eV, which fails a check and may be far off. That figure doesn't count as a value. Every barrier, place, length and energy here, but the perfect crystal's, comes from structures that the learned potential relaxed and DFT didn't. In the supercell the potential has 1.26 eV for the saddle that limits its own easiest path, and on the same structures, with no atom moved, a second potential, PET-OMat, has 1.59 eV."]}, "run_times": {"this_calculation": ["The learned potential PET-MAD, relaxations and nudged elastic bands for a vacancy's hops (47 atoms, at least 4 paths, minima and saddles relaxed again with 287 atoms): 1.7 min on 16 vCPUs (AMD EPYC)."]}}